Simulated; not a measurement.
{"formula": "VPO4", "space_group": "Cc", "property": "refractive index and optical absorption", "method": {"name": "r²SCAN+U by independent particles, moved to HSE06's gap, without excitons, local fields, phonons or spin–orbit coupling", "program": "dft", "known_error": "We have no test on magnets, and in our tests on 54 other crystals with direct gaps over 1.2 eV, it missed the refractive index measured below the gap by 3% on average."}, "notes": ["In a magnet one shift for all transitions is crude, and those within an ion's own shell, which colour many such crystals, are missing.", "The onsets share the error of HSE06's gap. In our tests on seven magnetic oxides of Ti or V, HSE06's gap was 0.9 to 2.2 eV wider than the measured one.", "Coordinates of k are in the reciprocal axes of the conventional cell.", "The remaining notes are on the crystal's structure and ground state.", "In our tests on oxides, the gap in r²SCAN with a U missed measured ones by 0.5 eV on average, and was about as often too wide as too narrow.", "r²SCAN+U can choose the wrong magnetic order, or give one to a crystal that really has none."], "caution": "The crystal's structure or ground state is in some doubt; see the notes after the results.", "structure": {"cell": {"a": 5.738, "b": 9.112, "c": 5.296, "beta": 120.46}, "sites": [["V", "4a", 0, 0.1176, 0], ["P", "4a", 0.0298, 0.3713, 0.5277], ["O", "4a", 0.1077, 0.2836, 0.3316], ["O", "4a", 0.2672, 0.0371, 0.8672], ["O", "4a", 0.2875, 0.4702, 0.6767], ["O", "4a", 0.502, 0.2178, 0.2503]], "relaxed_in": "r²SCAN+U (U = 1 eV on V)", "starting_structure": "a calculated one from the Alexandria database"}, "values": {"refractive_index_at_long_wavelengths": 1.9, "electronic_permittivity": 3.62, "refractive_index_at_589_nm": 1.94, "refractive_index_at_589_nm_by_polarisation": {"at 44° from c": 1.87, "along b": 1.89, "at 13° from a": 2.05}, "birefringence_at_long_wavelengths": 0.168, "birefringence_at_589_nm": 0.183, "abbe_number": 32, "onset_of_direct_absorption_at_1_per_μm_eV": 3.72, "onset_above_band_gap_eV": 0.15, "onset_of_direct_absorption_at_10_per_μm_eV": 4.2, "direct_absorption_at_589_nm_per_μm": 0, "efficiency_of_an_ideal_solar_cell_0.5_μm_thick_by_direct_absorption_percent": 0.6}, "ground_state": {"method": "r²SCAN+U", "program": "dft", "energy_above_hull_meV_per_atom": 94, "magnetic_order": "ferromagnetic", "kind_of_order_is_decided_in_this_method": false}, "notes_on_the_results": {"notes": ["Every transition is moved up by 1.64 eV, which makes the least direct gap 3.61 eV, as in HSE06. The band gap in HSE06 is 3.57 eV, and without phonons nothing is absorbed between the two.", "The transition across r²SCAN+U's least direct gap, at a point near k = (0.7, 0, −0.3), is weak: its Kane energy 2|p|²/m is 0.03 eV, as a mean over polarisations. That is summed over the 2 transitions within about 0.03 eV of the lowest. No transition at that point up to 3.0 eV higher has a mean Kane energy of 1 eV.", "Some polarisation reaches 1 per μm at 3.67 eV, and at 3.80 eV all of them do, a spread of 0.13 eV. The first polarisation lies at 26° from a and the last at 48° from c, 82° apart.", "Up to 11 eV, the mean ε₂, smoothed by 0.1 eV, has peaks of 0.95 at 4.3 eV, 1.4 at 5.8 eV and 4.0 at 7.9 eV.", "The remaining notes are on the crystal's structure and ground state.", "The crystal lies 94 meV per atom above another structure of this formula, a measured one (COD 8103857) in space group Cmcm.", "The magnetic order is undecided, since the lowest states are too close to rank with confidence.", "The gap depends on the order: in r²SCAN+U and on the same k-points, another state, with opposed spins and no net moment, has a gap that is 0.37 eV wider."]}, "run_times": {"this_property": ["HSE06 single point with band energies (12 atoms, 60 k-points, bands at 7 k-points, spin-polarised): 20 s on 16 vCPUs (AMD EPYC).", "r²SCAN+U single point with independent-particle optics (12 atoms, 336 k-points, 84-point k-mesh for the optics, 84 bands, k·p interpolation between the k-points, spin-polarised): 18 s on 16 vCPUs (AMD EPYC).", "r²SCAN+U single point with independent-particle optics (12 atoms, 336 k-points, 1 k-point for the optics, 27 empty bands, spin-polarised): 24 s on 16 vCPUs (AMD EPYC).", "Together these used 17 vCPU-minutes."]}}